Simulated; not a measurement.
{"formula": "Ca3Ga3TaSi2O14", "space_group": "P321", "property": "the elastic constants, and the bulk, shear and Young's moduli", "method": {"name": "small strains, starting from the crystal as relaxed in optB86b-vdW", "program": "VASP 6.6.1", "run_in": "optB86b-vdW", "as_run": ["VASP strained the relaxed crystal, in optB86b-vdW."], "in_general": "The cell is strained slightly along each independent direction, its atoms are relaxed, and the elastic constants are read from the stresses, in the ground state's own method and magnetic order. The moduli are Hill's means for a dense polycrystal at 0 K. They say how a perfect crystal gives at first, and nothing of when it yields or breaks. Our DFT code, VASP or ABINIT gives the forces and stresses, and our own scripts fit the constants to them. Outside our DFT code they also relax the atoms, and they correct VASP's stress for its cutoff."}, "notes": ["VASP strained the relaxed crystal, in optB86b-vdW."], "structure": {"cell": {"a": 8.118, "c": 4.996}, "sites": [["Ca", "3e", 0.424, 0, 0], ["Ga", "3f", 0.7458, 0, 0.5], ["Ta", "1a", 0, 0, 0], ["Si", "2d", "1/3", "2/3", 0.5518], ["O", "2d", "1/3", "2/3", 0.2298], ["O", "6g", 0.0821, 0.2256, 0.2361], ["O", "6g", 0.1544, 0.6781, 0.6943]], "relaxed_in": "optB86b-vdW", "starting_structure": "a measured one from the Crystallography Open Database"}, "values": {"bulk_modulus_in_GPa": 108, "shear_modulus_in_GPa": 38, "Young's_modulus_in_GPa": 103}, "notes_on_the_results": {"notes": ["Elastic constants in GPa (atoms relaxed under strains of about 1%, x along a and y in the plane of a and b): C₁₁ = 153, C₁₂ = 75.4, C₁₃ = 77.9, C₃₃ = 218, C₄₄ = 30.5, C₁₄ = −0.4.", "A polycrystal, by Hill's mean: bulk modulus 108 GPa, shear modulus 38.2 GPa, Young's modulus 103 GPa, Poisson's ratio 0.34."]}, "run_times": {"this_calculation": ["The learned potential PET-OMat, finite-difference Hessian to precondition DFT's relaxation, 5 runs (23 atoms): 11 to 16 s each on 4 vCPUs (AMD EPYC), summing to 75 s.", "VASP, optB86b-vdW relaxation in a fixed cell for the elastic constants, 5 runs (23 atoms, 72 k-points): from 2.5 min (2 steps) to 9.5 min (4 steps) on 32 vCPUs (AMD EPYC), summing to 28 min.", "Together these used 15 vCPU-hours."]}}